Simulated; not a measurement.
{"formula": "TiCrMn", "space_group": "Amm2", "property": "orbital make-up of the electronic states", "method": {"name": "r²SCAN, with Löwdin's projections of the states", "program": "our DFT code", "known_error": "In our tests on 61 crystals, our DFT code and VASP agreed within 0.05 eV on a centre and 1 point on a share nine times in ten, but another choice of orbitals often changes a share by 10 to 60% of itself, and typically moves a centre by 0.1 eV, or by 0.3 for an early metal's d and 0.7 for a metal's p."}, "notes": ["Our DFT code projects the states on free atoms' orbitals, made orthogonal by Löwdin's method, and our own script averages over energy, so counts and shares are approximate.", "A shell's centre is the mean energy of the middle 80% of its filled states, over all its element's atoms, and its marks are the means around their 10% and 90% points. Its count includes its share of the bonds, so a formally empty shell has one too.", "Energies are from the Fermi level, and states are counted down to −12 eV, or −17 for Ti 3d and Cr 3d. A shell may have gaps between its marks, so its centre is a mean and needn't be a level. Weight in a distant band can pull a mark far out, and the centre too.", "Densities of states are of both spins, and are converged to about 5%, except beside narrow peaks and in dips. Those at the Fermi level are averaged over about 0.1 eV, so beside a steep edge they take in its tail.", "The rest of the states lies in shells that aren't named, such as most elements' outer s, or in no orbital, as between the atoms. Most metals' empty p shells aren't projected on, so their neighbours' counts and shares take in part of that weight.", "The remaining notes are on the crystal's structure and ground state.", "r²SCAN puts the magnetic metals Cr, Fe and Co too low in energy beside many of their compounds, so one that has been made can seem unstable, most of all where that element is among its competing phases.", "r²SCAN can give a metal moments that are too large, or that the real one lacks, and can choose the wrong order."], "caution": "The crystal's structure or ground state is in some doubt; see the notes after the results.", "values": {"filled_shells": {"Ti 3d": {"electrons_per_atom": 2.9, "centre_eV": -1.53, "lower_mark_eV": -3.5, "upper_mark_eV": -0.4}, "Cr 3d": {"electrons_per_atom": 5.2, "centre_eV": -1.99, "lower_mark_eV": -3.5, "upper_mark_eV": -0.6}, "Mn 3d": {"electrons_per_atom": 5.8, "centre_eV": -2.41, "lower_mark_eV": -3.8, "upper_mark_eV": -0.7}}, "states_at_the_fermi_level_per_eV_per_atom": 0.71, "mean_states_per_eV_per_atom_in_ranges_from_the_fermi_level": {"−1.5 to 0 eV": 1.21, "−0.3 to 0 eV": 0.72, "0 to 0.3 eV": 0.77, "0 to 1.5 eV": 1.14}, "shares_at_the_fermi_level_percent": {"Cr 3d": 29, "Ti 3d": 28, "Mn 3d": 26, "the rest": 16}, "states_at_the_fermi_level_per_eV_per_atom_of_its_element": {"Ti 3d": 0.61, "Cr 3d": 0.63, "Mn 3d": 0.56}}, "structure": {"cell": {"a": 7.786, "b": 4.933, "c": 8.542}, "sites": [["Ti", "4c", 0.1836, 0, 0], ["Ti", "4c", 0.313, 0, 0.3213], ["Cr", "4c", 0.2502, 0, 0.6613], ["Cr", "4d", 0, 0.2443, 0.2496], ["Mn", "2a", 0, 0, 0.4902], ["Mn", "2b", 0.5, 0, 0.8359], ["Mn", "4e", 0.5, 0.2466, 0.0755]], "relaxed_in": "r²SCAN", "starting_structure": "a calculated one from the Materials Project"}, "ground_state": {"method": "r²SCAN", "program": "our DFT code", "energy_above_hull_meV_per_atom": 72, "magnetic_order": "antiferromagnetic"}, "notes_on_the_results": {"notes": ["Within 1.5 eV of the Fermi level the density of states, per eV and atom and averaged over about 0.1 eV, is highest (1.69) at −0.75 eV. Within 1.5 eV of the Fermi level it is lowest (0.67) at −0.10 eV.", "The remaining notes are on the crystal's structure and ground state.", "Against the structure on which the magnetic orders were first compared, the lowest one's relaxation strains the crystal by up to 3.4% and shifts atoms by up to 0.06 Å."]}, "run_times": {"this_property": ["Our DFT code, r²SCAN single point with density of states (24 atoms, 140 k-points, 936-point k-mesh for the density of states, spin-polarised): 4.2 min on 16 vCPUs (AMD EPYC)."]}}